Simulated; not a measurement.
{"material": "amorphous P₀.₇La₀.₃O₂.₂ on 4H-SiC", "family": "amorphous insulators on GaN and silicon carbide", "design": {"channel": "4H-SiC", "host": "P", "guest": "La", "share": 0.3, "nitrogen": 0}, "what": "one cell of amorphous P₀.₇La₀.₃O₂.₂", "formula": "La10O75P24", "method": "Quenched from the melt with the learned potential PET-MAD, which also gave the vibrations, and relaxed with its cell in r²SCAN (our DFT code). The gap with vibrations is from one snapshot, so its difference from the gap at rest is noisy. A gap is at Γ. It passes over one filled level for every 20 anions, and up to as many empty ones that are spread over fewer than ten atoms. The optical permittivity is from r²SCAN in VASP.", "check_against_measurements": {"summary": "Barriers for holes were compared with 18 photoemission values from three groups, mostly of simple oxides on GaN. A change of insulator within one group's values was 0.63 eV off, against 1.03 eV for predicting no change, but among the metal oxides alone it was hardly better than predicting no change. Barriers for electrons failed the same check (1.6 eV off, no better than no change), and oxynitrides, the interface's own dipole and the other properties are unchecked.", "properties": {"barrier for holes": {"bar": "missed, with an error in a change of 0.63 eV, where 0.5 was allowed and predicting no change gives 1.03", "least_change_taken_as_resolved": "0.65 eV"}}, "failed": {"barrier for electrons": "an error in a change of 1.63 eV, against a bar of 0.50 and 1.60 for predicting no change"}}, "known_limit": "Against 12 measured cases on GaN and SiC, ten of this method's conduction edges were within about 0.8 eV, as often high as low. MgO's was about 3 eV too low, and that of an oxide of Al and Ti 1.5 eV too high. So a change in the barrier for electrons between insulators was no better than predicting none.", "caveats": ["By our own rule, a cell is partly crystallised if its cations' strongest Bragg peak is over half a perfect crystal's. Glassy ones have 0.15 to 0.4 of it, and some lie between.", "The hybrid's gaps of these glasses can miss those of real films by about 2 eV either way. Silica's is 9.9 eV against a measured 8.9 (Afanas'ev and Stesmans, 2000), and MgO's barriers on GaN are 2.3 eV for holes and 0.1 for electrons, against a measured 1.2 and 2.8 (Supardan and colleagues, 2019)."], "quench_ps": 14.1, "partly_crystallised": false, "density_g_cm3": 3.234, "optical_permittivity_zz": 2.485, "gap_ev": {"r2scan": 5.032, "hse06": 6.65, "dielectric_dependent_pbe0": 8.941, "dielectric_dependent_pbe0_with_vibrations": 8.908}, "cations": {"La": {"anions_around": 7.0, "median_bond_angstrom": 2.504}, "P": {"anions_around": 4.0, "median_bond_angstrom": 1.527}}, "largest_force_left_ev_angstrom": 0.031, "structure_from_learned_potential": {"lattice_angstrom": [[11.989, 0.0, 0.0], [0.0, 11.989, 0.0], [0.0, 0.0, 11.989]], "sites_fractional": [["La", 0.7434, 0.1377, 0.4614], ["O", 0.5358, 0.0799, 0.537], ["P", 0.3053, 0.9952, 0.1508], ["O", 0.3093, 0.4693, 0.3449], ["O", 0.2232, 0.1744, 0.7858], ["O", 0.9536, 0.676, 0.1089], ["O", 0.9548, 0.4354, 0.0703], ["O", 0.8567, 0.6921, 0.7419], ["O", 0.6084, 0.1534, 0.1278], ["La", 0.361, 0.7281, 0.468], ["O", 0.3614, 0.6663, 0.0758], ["O", 0.4392, 0.3652, 0.4665], ["O", 0.8572, 0.1114, 0.2745], ["O", 0.701, 0.8248, 0.7452], ["La", 0.6923, 0.602, 0.2983], ["P", 0.229, 0.1228, 0.6742], ["O", 0.502, 0.7272, 0.6376], ["O", 0.6559, 0.586, 0.8129], ["P", 0.9519, 0.988, 0.8218], ["P", 0.9057, 0.7355, 0.8536], ["O", 0.0948, 0.3829, 0.6924], ["O", 0.83, 0.1014, 0.0286], ["O", 0.0489, 0.019, 0.8904], ["O", 0.3544, 0.8226, 0.9282], ["O", 0.2254, 0.9873, 0.6897], ["O", 0.7101, 0.0513, 0.6335], ["O", 0.1825, 0.7523, 0.0343], ["P", 0.5571, 0.3408, 0.4101], ["O", 0.7047, 0.6727, 0.5983], ["O", 0.3177, 0.5804, 0.6029], ["O", 0.3275, 0.2568, 0.3281], ["O", 0.4268, 0.0535, 0.1578], ["O", 0.57, 0.9795, 0.0218], ["O", 0.1532, 0.3912, 0.8982], ["P", 0.8566, 0.7506, 0.0834], ["P", 0.6114, 0.8839, 0.4017], ["P", 0.8373, 0.169, 0.9228], ["O", 0.838, 0.31, 0.5509], ["O", 0.0984, 0.9491, 0.5299], ["O", 0.6373, 0.3383, 0.5201], ["O", 0.7349, 0.2335, 0.8936], ["P", 0.3039, 0.778, 0.0333], ["O", 0.1772, 0.5212, 0.1919], ["P", 0.2153, 0.9069, 0.5852], ["O", 0.8826, 0.8743, 0.08], ["O", 0.3089, 0.149, 0.5846], ["O", 0.8207, 0.7205, 0.95], ["O", 0.851, 0.493, 0.2472], ["O", 0.741, 0.4293, 0.0812], ["P", 0.7514, 0.4024, 0.5551], ["La", 0.5909, 0.336, 0.9951], ["O", 0.1832, 0.5616, 0.773], ["O", 0.5603, 0.524, 0.6374], ["P", 0.1738, 0.4259, 0.7786], ["La", 0.1211, 0.1876, 0.9784], ["O", 0.9466, 0.2311, 0.9109], ["O", 0.8509, 0.2931, 0.1861], ["P", 0.5195, 0.0894, 0.0608], ["P", 0.0212, 0.0392, 0.5847], ["O", 0.9311, 0.0778, 0.5125], ["P", 0.937, 0.2071, 0.24], ["O", 0.2388, 0.0459, 0.0588], ["O", 0.6535, 0.9949, 0.3494], ["P", 0.3129, 0.557, 0.7253], ["P", 0.1991, 0.5455, 0.3124], ["O", 0.7519, 0.7297, 0.1493], ["O", 0.0266, 0.1798, 0.1558], ["O", 0.2293, 0.3446, 0.4928], ["P", 0.5778, 0.6436, 0.5832], ["La", 0.4022, 0.0802, 0.3946], ["O", 0.4641, 0.169, 0.9807], ["O", 0.5903, 0.4276, 0.3298], ["La", 0.0355, 0.3698, 0.4958], ["O", 0.7355, 0.4325, 0.6823], ["O", 0.5262, 0.9603, 0.7135], ["O", 0.6847, 0.7905, 0.3642], ["P", 0.6276, 0.4853, 0.7481], ["La", 0.5257, 0.7857, 0.8355], ["O", 0.2118, 0.7877, 0.6152], ["La", 0.7409, 0.988, 0.1519], ["P", 0.3183, 0.3536, 0.4063], ["P", 0.4914, 0.6217, 0.0819], ["O", 0.1047, 0.5113, 0.3895], ["O", 0.6217, 0.8926, 0.5341], ["O", 0.1, 0.1388, 0.6179], ["O", 0.8463, 0.828, 0.5818], ["P", 0.7752, 0.77, 0.6616], ["O", 0.524, 0.6343, 0.2034], ["O", 0.5478, 0.6298, 0.4621], ["P", 0.8523, 0.4214, 0.1431], ["O", 0.3039, 0.4202, 0.7435], ["O", 0.3323, 0.8667, 0.1305], ["O", 0.0149, 0.6844, 0.8738], ["O", 0.2655, 0.0047, 0.2687], ["La", 0.0937, 0.5716, 0.0253], ["O", 0.5645, 0.2221, 0.3703], ["O", 0.489, 0.5006, 0.0444], ["O", 0.5687, 0.3906, 0.8021], ["O", 0.3043, 0.9295, 0.4994], ["O", 0.8504, 0.0665, 0.826], ["O", 0.5539, 0.6994, 0.0045], ["O", 0.9097, 0.8679, 0.8413], ["P", 0.5949, 0.9998, 0.6177], ["O", 0.9836, 0.2607, 0.3464], ["O", 0.2409, 0.6625, 0.3359], ["O", 0.9834, 0.9804, 0.694], ["O", 0.7741, 0.4986, 0.4813], ["O", 0.4863, 0.8741, 0.3778], ["O", 0.39, 0.6132, 0.8036]]}, "structure_after_r2scan": {"lattice_angstrom": [[12.123, -0.044, 0.178], [-0.044, 11.913, -0.08], [0.178, -0.08, 11.85]], "sites_fractional": [["La", 0.7386, 0.1492, 0.4695], ["O", 0.5315, 0.0902, 0.5504], ["P", 0.2993, 0.9923, 0.1459], ["O", 0.3083, 0.4754, 0.3431], ["O", 0.2148, 0.1721, 0.7871], ["O", 0.9526, 0.6877, 0.094], ["O", 0.961, 0.4099, 0.0681], ["O", 0.8528, 0.6857, 0.7252], ["O", 0.6005, 0.1335, 0.1249], ["La", 0.3551, 0.7262, 0.4716], ["O", 0.3631, 0.664, 0.0815], ["O", 0.446, 0.3855, 0.4621], ["O", 0.8542, 0.1122, 0.2873], ["O", 0.7177, 0.8389, 0.7419], ["La", 0.691, 0.6176, 0.294], ["P", 0.2203, 0.1203, 0.6736], ["O", 0.5025, 0.7415, 0.644], ["O", 0.6584, 0.6039, 0.8102], ["P", 0.9556, 0.9678, 0.8345], ["P", 0.9053, 0.7139, 0.8394], ["O", 0.1032, 0.3817, 0.7034], ["O", 0.825, 0.1197, 0.0473], ["O", 0.0513, 0.0064, 0.8982], ["O", 0.3708, 0.8267, 0.939], ["O", 0.2114, 0.985, 0.686], ["O", 0.7053, 0.0715, 0.6459], ["O", 0.1907, 0.7317, 0.0049], ["P", 0.5623, 0.3522, 0.4056], ["O", 0.7012, 0.6884, 0.589], ["O", 0.3228, 0.5849, 0.6139], ["O", 0.3366, 0.263, 0.3324], ["O", 0.4281, 0.0217, 0.134], ["O", 0.585, 0.963, 0.0042], ["O", 0.1616, 0.3837, 0.9077], ["P", 0.8598, 0.7649, 0.0695], ["P", 0.6071, 0.8988, 0.4075], ["P", 0.828, 0.1491, 0.9238], ["O", 0.8398, 0.3287, 0.539], ["O", 0.0808, 0.9475, 0.5326], ["O", 0.6413, 0.3544, 0.5155], ["O", 0.7235, 0.197, 0.8825], ["P", 0.3048, 0.7702, 0.0305], ["O", 0.1733, 0.5224, 0.1941], ["P", 0.1973, 0.9038, 0.5792], ["O", 0.8893, 0.8881, 0.0599], ["O", 0.3026, 0.1471, 0.5837], ["O", 0.819, 0.7282, 0.9385], ["O", 0.8281, 0.5093, 0.2045], ["O", 0.7538, 0.3744, 0.0616], ["P", 0.7547, 0.4215, 0.5437], ["La", 0.5895, 0.3198, 0.9851], ["O", 0.194, 0.5584, 0.7904], ["O", 0.5621, 0.5368, 0.6381], ["P", 0.1835, 0.422, 0.7878], ["La", 0.105, 0.1839, 0.9799], ["O", 0.9353, 0.2061, 0.8873], ["O", 0.8597, 0.3063, 0.2254], ["P", 0.5239, 0.0679, 0.0465], ["P", 0.0103, 0.0433, 0.5903], ["O", 0.9226, 0.0861, 0.5216], ["P", 0.9393, 0.2052, 0.2554], ["O", 0.2354, 0.0507, 0.0587], ["O", 0.6372, 0.0121, 0.3509], ["P", 0.322, 0.5563, 0.7365], ["P", 0.194, 0.5446, 0.3164], ["O", 0.7566, 0.7543, 0.1437], ["O", 0.0187, 0.1778, 0.1591], ["O", 0.2423, 0.3544, 0.5031], ["P", 0.5753, 0.6581, 0.5839], ["La", 0.402, 0.084, 0.4024], ["O", 0.4749, 0.1481, 0.965], ["O", 0.6008, 0.4334, 0.3203], ["La", 0.0481, 0.3569, 0.5099], ["O", 0.7413, 0.4559, 0.6724], ["O", 0.5299, 0.967, 0.726], ["O", 0.6818, 0.8108, 0.3576], ["P", 0.6329, 0.5013, 0.745], ["La", 0.5459, 0.7983, 0.8496], ["O", 0.1938, 0.7844, 0.6103], ["La", 0.7412, 0.9863, 0.1586], ["P", 0.3259, 0.3633, 0.4091], ["P", 0.4907, 0.6174, 0.088], ["O", 0.1029, 0.5, 0.3945], ["O", 0.6311, 0.9105, 0.538], ["O", 0.0962, 0.1409, 0.6158], ["O", 0.8568, 0.8293, 0.5696], ["P", 0.7818, 0.7772, 0.6521], ["O", 0.5187, 0.6357, 0.2115], ["O", 0.5444, 0.6409, 0.4626], ["P", 0.8515, 0.4053, 0.1338], ["O", 0.3112, 0.4171, 0.7473], ["O", 0.2957, 0.8585, 0.135], ["O", 0.9914, 0.6315, 0.8608], ["O", 0.2726, 0.0173, 0.2678], ["La", 0.0875, 0.563, 0.0251], ["O", 0.5647, 0.2299, 0.3739], ["O", 0.4919, 0.4942, 0.0529], ["O", 0.5825, 0.4014, 0.8003], ["O", 0.285, 0.9274, 0.49], ["O", 0.8415, 0.017, 0.8641], ["O", 0.5577, 0.6935, 0.0113], ["O", 0.9549, 0.8374, 0.8237], ["P", 0.5942, 0.0139, 0.6292], ["O", 0.9994, 0.2445, 0.3602], ["O", 0.2279, 0.664, 0.3453], ["O", 0.9706, 0.9978, 0.705], ["O", 0.7736, 0.5157, 0.4659], ["O", 0.4829, 0.8801, 0.3969], ["O", 0.4006, 0.6087, 0.8137]]}, "run_times": ["r²SCAN and HSE06 on the channel's crystal in our DFT code (8 atoms): 8 s on 16 vCPUs (Intel Xeon).", "melt, quench and vibrations of the glass with PET-MAD, 6 runs (109 atoms): 2,513 to 5,210 s each on 4 vCPUs (AMD EPYC).", "r²SCAN relaxation of the glass in our DFT code, 6 runs (109 atoms): 321 to 1,168 s each on 16 vCPUs (AMD EPYC, Intel Xeon).", "levels of the glass in our DFT code, once with HSE06 and twice with dielectric-dependent PBE0, 6 runs (109 atoms): 305 to 1,242 s each on 16 vCPUs (AMD EPYC, Intel Xeon).", "melt and quench of the insulator on the channel with PET-MAD, 10 runs (276 atoms): 651 to 3,178 s each on 16 vCPUs (AMD EPYC, Intel Xeon).", "r²SCAN relaxation of the stack in our DFT code, 10 runs (372 atoms): 273 to 530 s each on 16 vCPUs (AMD EPYC, Intel Xeon)."]}